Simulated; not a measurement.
{"formula": "Sc5ZrIn3", "space_group": "P6_3/mcm", "property": "magnetic ground state among collinear orders", "method": {"name": "r²SCAN", "program": "dft", "known_error": "On metals with no moment on V to Ni or in an f shell in our tests, it told rightly whether a magnet has a net moment or is an antiferromagnet in 4 of 7, gave moments to 7 of 18 that have no magnetic order, and made weak magnets' moments several times too large. Its competing phases and elements may have used any of our builds. Put on one zero, their energies agreed within 0.13 meV per atom in nine of ten, but about one magnetic run in fifty ended in another state."}, "notes": ["The moments are spins alone, and a site's is that within a sphere whose radius is about 0.4 of its atom's shortest bond.", "A label such as Sc1 counts that element's sites, in the structure's order.", "The polarisation is averaged over about 0.1 eV.", "r²SCAN can give a metal moments that are too large, or that the real one lacks, and can choose the wrong order."], "caution": "Some of these results are doubtful; see the notes after them.", "values": {"magnetic_order": "ferrimagnetic", "kind_of_order_is_decided_in_this_method": true, "net_moment_μB_per_formula_unit": 1.57, "magnetisation_T": 0.089, "site_moments_μB": {"Sc1": [0.38, 0.35], "Sc2": 0.13, "Zr": [0.72, -0.8]}, "spin_polarisation_at_fermi_level_percent": 73, "list_of_orders": [{"order": "the ground state's order (spins opposed in all of the Zr–Zr pairs at 3.14 Å, none of the Sc1–Sc1 pairs at 5.03 Å and half of the Sc1–Zr pairs at 5.03 Å)", "energy_meV_per_magnetic_atom": -44}, {"order": "parallel spins (0.3 μB on Sc)", "energy_meV_per_magnetic_atom": 0}, {"order": "spins opposed in all of the Zr–Zr pairs at 3.14 Å, all of the Sc1–Sc1 pairs at 5.03 Å and half of the Sc1–Zr pairs at 5.03 Å (0.3 μB on only 2/5 of the Sc)", "energy_meV_per_magnetic_atom": 12.3}]}, "structure": {"cell": {"a": 8.717, "c": 6.265}, "sites": [["Sc", "4d", "1/3", "2/3", 0], ["Sc", "6g", 0.323, 0, 0.25], ["Zr", "2b", 0, 0, 0], ["In", "6g", 0.6588, 0, 0.25]], "relaxed_in": "r²SCAN", "starting_structure": "a calculated one from the Alexandria database"}, "ground_state": {"method": "r²SCAN", "program": "dft", "energy_above_hull_meV_per_atom": 0}, "notes_on_the_results": {"notes": ["By their coarse meshes of k-points, the list's energies can be several meV off.", "Spins are opposed in all of the Zr–Zr pairs at 3.13 Å.", "This is the lowest state found from 47 collinear starts. The list's distances and energies, per Zr, are from rougher runs with fewer k-points, on the structure relaxed from parallel spins. With the two compared states relaxed and with the full k-points, this state lies 51 meV per Zr below parallel spins. The list leaves out further states, from +30 up."]}}